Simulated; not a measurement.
{"formula": "VRhAs", "space_group": "P-62m", "property": "magnetocrystalline anisotropy and orbital moments", "method": {"name": "r²SCAN with spin–orbit coupling, in the projected form, by second variation, summed by tetrahedra, without the spins' canting", "program": "dft", "known_error": "On 20 ferromagnetic metals in our tests, given their measured structures and orders, it had the measured easy direction for 16 and the anisotropy constant within a factor of two for 10, but another order can reverse its sign. r²SCAN has no unique form for spins that can tilt. On 60 random magnets with small cells, in the DFT code but with smearing, older PAW data and coarser k-meshes, the spin–orbit part in its multicollinear form, which we trust less, differed from the projected form's by a median of 21%, and had the other sign for 6."}, "notes": ["The anisotropy is for 0 K, and includes the dipolar energy. We haven't tested the orbital moments against measurements.", "The remaining notes are on the crystal's structure and ground state.", "r²SCAN can give a metal moments that are too large, or that the real one lacks, and can choose the wrong order.", "r²SCAN's large moments on V made several metals' volumes over 5% too large in our tests."], "caution": "The crystal's structure or ground state is in some doubt; see the notes after the results.", "values": {"anisotropy_constant_MJ_per_m3": 0.29, "anisotropy_energy_meV_per_magnetic_atom": 0.079, "easy_axis": "a", "hard_axis": "c", "direction_is_clear_of_the_k_point_error": true, "orbital_moments_μB": {"spins along a": {"V": -0.004}, "spins along [120]": {"V": -0.004}}}, "structure": {"cell": {"a": 6.342, "c": 3.802}, "sites": [["V", "3f", 0.412, 0, 0], ["Rh", "3g", 0.7443, 0, 0.5], ["As", "1a", 0, 0, 0], ["As", "2d", "1/3", "2/3", 0.5]], "relaxed_in": "r²SCAN", "starting_structure": "a calculated one from the Open Quantum Materials Database"}, "ground_state": {"method": "r²SCAN", "program": "dft", "energy_above_hull_meV_per_atom": 32, "magnetic_order": "antiferromagnetic"}, "notes_on_the_results": {"notes": ["In the calculated order, spins are opposed in 2/3 of the V–V pairs at 3.32 Å and in all at 3.80 Å. The real crystal's pattern can be another.", "Spin–orbit coupling is added to the collinear state by second variation. In r²SCAN the spin moments within atomic spheres are V ±2.00 and ±1.94 μB.", "The easiest direction is a. Spins along [120] cost 0.079 meV per magnetic atom more, and along c, the hardest, 0.224. The barrier between the first two is K = 0.286 MJ/m³, to within about 0.013 from the k-points and how they are summed. The order has less symmetry than the crystal, and this is for the domain whose spins are reversed by the shortest step along [110] and kept by that along a.", "In meV per magnetic atom, the energy along [120] less that along a is made of +0.070 from spin–orbit coupling in second variation with smearing, +0.007 from removing the smearing and +0.001 from the dipolar fields between the atoms (without a sample's shape). Half the change in each element's spin–orbit energy is V −0.001, Rh +0.100, As −0.030. That splits what two elements cause together equally between them, and would add up to the first part if second order were exact.", "Orbital moments are means over a site's atoms, projected on orthogonalised (Löwdin) atomic orbitals, in second variation, and positive where parallel to the atom's spin.", "The dipolar part is summed over the spin density of the run without spin–orbit coupling. It leaves out each atom's field on itself, taking an atom to be all the points that lie nearest to it.", "In its projected form, r²SCAN sees the spin density only along the direction that is being tested, so a tilt of the spins away from that direction has no exchange field. Symmetry lets the spins cant when they lie along some of these directions. The projected form leaves out the energy of that canting, which can exceed the whole anisotropy, and reverse its sign.", "The finest k-mesh has 1,440 points. The directions' energies are summed on it by tetrahedra, which have no smearing but converge more slowly with the k-mesh. The density, the spin and orbital moments and the elements' shares have a Gaussian smearing of 0.1 eV. The PAW data and the cutoff, of 495 eV, are the defaults of the DFT code.", "The remaining notes are on the crystal's structure and ground state.", "The crystal lies 32 meV per atom above another structure of this formula, one from the Materials Project in space group Pnma.", "A non-collinear magnetic order, of which none was calculated, is likely to be lower.", "In its magnetic order, a distortion strains the crystal by up to 0.2% and shifts atoms by up to 0.03 Å, which is averaged out in the structure that is given.", "The ground state's bands, in r²SCAN, touch or overlap only slightly, and that functional can close a real gap."]}, "run_times": {"this_property": ["r²SCAN single point (18 atoms, 180 k-points, spin-polarised): 54 s on 8 vCPUs (Intel Xeon).", "NumPy and SciPy, dipolar sum over the spin density: 8 s on 8 vCPUs (Intel Xeon).", "r²SCAN single point with force-theorem magnetic anisotropy, continued from the converged state (18 atoms, 180 k-points, 1,440-point k-mesh for the non-self-consistent bands, spin-polarised): 9.5 min on 8 vCPUs (Intel Xeon).", "Together these used 84 vCPU-minutes."]}}